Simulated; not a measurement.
{"material": "amorphous SiO₂/largely crystalline HfO₂ with an oxide layer of 75% Ga and 25% Be", "family": "dipole layers between amorphous silica and largely crystalline hafnia", "design": {"dopant": "Be", "codopant": "Ga", "share": 75}, "added_cations_1e14_per_cm2": {"Be": 1.81, "Ga": 5.44}, "method": "Learned potentials made this structure. NEP89 quenched the two films, and PET-MAD relaxed them, and then, with every mass set to 25 u, melted the middle of the stack at 5000 K, held it at 3200 K for 4.5 ps, cooled it to 1400 K in 9 ps and then to 100 K, and relaxed it. r²SCAN at 500 eV (PAW, Γ point, dipole correction) then relaxed it for up to 12 steps, towards 0.12 eV/Å. Atoms tagged 0 stayed where the potentials put them, and those tagged 2 moved as one body. The undoped stacks' and crystalline oxides' values were calculated beforehand in the DFT code, with the same PAW files. A threshold shift is the vacuum step of a blank, which is the same stack with a layer of HfO₂, less this stack's.", "check_against_measurements": "This method missed its check: for six elements, differences between mean shifts were 0.32 V off, where 0.25 was allowed and predicting no change gives 0.44. That supports a large change's direction, and not its size. The other quantities are unchecked. No measured shift was compared for Be. No measured shift was compared for Ga.", "limits": "There is no silicon channel, gate metal or fixed charge, and the layer was put at the interface by hand. The potentials have no explicit long-range electrostatics. PET-MAD's energies favour large dipoles more than r²SCAN's do, so it probably exaggerates differences between layers. The slab's free faces can set its gap. The melt's height is fixed by an assumed volume for each oxide, which the added thickness mostly repeats.", "note": "This is one small glass. Its step scatters from glass to glass by 0.6 to 1.2 V, depending on the layer, so only the mean of many is a prediction. A state's shares are as the DFT code divides it among the atoms, and another division would give other shares.", "zero_of_the_shifts": "The blank only adds HfO₂ to HfO₂, which should shift nothing, yet its vacuum step lies 0.26 ± 0.05 V from that of the stack with no layer, for an unknown cause. So the zero of these shifts is unsure by about that much, and those from the blank were mostly more negative than the measured ones.", "threshold_shift_of_all_cells_V": {"mean": 0.163, "standard_error": 0.08, "cells": 128, "mean_from_the_stack_with_no_layer": 0.428}, "r2SCAN": {"vacuum_step_hafnia_less_silica_eV": -0.983, "slab_gap_eV": 4.228, "highest_filled_state_shares": {"O": 0.95, "Si": 0.0, "Hf": 0.05, "Ga": 0.0, "Be": 0.0}, "lowest_empty_state_shares": {"O": 0.55, "Si": 0.03, "Hf": 0.26, "Ga": 0.16, "Be": 0.0}, "threshold_shift_V": -0.625, "largest_force_left_eV_per_angstrom": 0.111, "dopants": {"Be": {"effective_coordination_number": 2.92, "oxygen_bond_angstrom": 1.553, "share_of_its_oxygens_on_Si": 0.8, "share_of_its_oxygens_on_Hf": 0.2}, "Ga": {"effective_coordination_number": 3.9, "oxygen_bond_angstrom": 1.86, "share_of_its_oxygens_on_Si": 0.55, "share_of_its_oxygens_on_Hf": 0.45}}, "Si_O_Si_bridges": 40, "oxygens_on_one_Si": 16, "O_O_bonds": 0}, "structure_from_the_learned_potentials": {"cell_angstrom": [10.5, 10.5, 28.0], "elements": "O O O Si O Si O Si O O O Si Si O Si O Si O O Si O O O Si Si O O O Si Si O Si O Si O Si O Si O Si O O Si O Si O O O O Si O O O O O O O O O O Si O Si O Si O O O O O Si O Hf Hf O Hf O O O O O O Hf O Hf Hf O Hf O Hf O O O O O Hf Hf Hf O O Hf O Hf O O O O Hf Hf O O O Hf O O O Hf O O Hf O O O Hf O O O O O O Hf O Hf O O O Hf O O Hf O O Hf O O Ga O Ga O O Be O Ga Be O O Ga O O Ga Ga O O", "tags": "1110100110100011111010010000001110010101011001001011010100111100100011102221121221221211112211121112121211212121221211222122212121112122121212211111111111111111111", "positions_angstrom": [[2.538, 5.858, 9.963], [3.43, 1.708, 11.655], [4.772, 0.281, 9.825], [3.048, 6.274, 8.438], [5.641, 5.604, 9.745], [3.704, 4.766, 5.973], [3.866, 1.414, 7.483], [2.626, 0.241, 11.578], [1.388, 5.608, 12.474], [5.513, 8.206, 5.358], [6.642, 4.778, 12.157], [8.765, 9.824, 6.291], [5.03, 0.634, 8.3], [2.208, 0.648, 5.534], [10.155, 2.502, 12.28], [5.867, 8.39, 12.528], [5.639, 7.076, 9.002], [7.878, 9.658, 11.312], [8.387, 1.433, 9.844], [8.962, 6.721, 6.482], [3.856, 9.831, 12.043], [8.94, 5.704, 7.762], [10.147, 10.12, 5.446], [2.692, 5.932, 11.59], [7.987, 1.631, 8.277], [7.657, 6.452, 5.511], [0.04, 3.918, 8.919], [5.44, 9.821, 7.408], [5.764, 9.775, 5.801], [8.961, 4.293, 8.558], [0.654, 2.309, 13.598], [7.079, 8.245, 11.449], [0.646, 1.502, 8.666], [3.611, 1.467, 5.883], [2.461, 5.691, 5.37], [4.274, 8.443, 12.761], [8.666, 0.412, 7.48], [0.96, 0.757, 14.083], [1.766, 6.825, 7.617], [0.853, 10.451, 9.028], [6.324, 6.992, 7.555], [7.947, 4.33, 9.842], [6.418, 1.847, 14.091], [6.371, 1.542, 8.35], [6.106, 6.777, 5.95], [9.415, 1.074, 12.099], [8.414, 3.063, 7.628], [5.112, 5.533, 5.547], [2.071, 10.35, 10.114], [1.471, 6.856, 6.008], [6.408, 8.087, 9.965], [10.076, 9.94, 9.909], [4.819, 0.511, 5.206], [6.533, 0.518, 15.079], [8.879, 8.308, 6.887], [5.508, 3.101, 10.494], [3.632, 4.993, 7.593], [3.628, 3.132, 5.56], [3.728, 4.655, 11.946], [0.716, 2.648, 11.074], [8.94, 0.223, 10.779], [3.455, 7.286, 11.967], [1.202, 9.896, 5.953], [1.726, 8.403, 5.473], [6.497, 4.48, 10.586], [1.096, 9.805, 7.557], [4.09, 7.516, 8.636], [7.354, 10.024, 5.474], [6.81, 2.206, 17.088], [2.56, 3.18, 9.32], [1.018, 2.825, 9.49], [10.402, 6.494, 5.74], [4.12, 9.459, 22.36], [9.377, 9.454, 22.372], [5.266, 0.706, 22.794], [3.172, 9.316, 18.577], [8.697, 4.661, 17.34], [0.34, 2.454, 20.975], [3.147, 6.482, 16.656], [5.592, 5.958, 20.975], [5.263, 4.209, 22.789], [0.785, 6.058, 17.524], [4.116, 5.955, 22.359], [8.123, 2.454, 20.789], [5.621, 0.596, 17.377], [1.458, 0.706, 21.257], [6.755, 4.277, 19.186], [5.718, 5.985, 18.693], [9.484, 3.88, 12.718], [2.619, 5.951, 18.549], [0.343, 9.456, 20.977], [8.118, 5.958, 20.788], [1.671, 0.849, 18.915], [2.742, 3.917, 14.449], [7.056, 0.655, 19.088], [1.452, 7.705, 21.253], [7.933, 2.766, 18.481], [3.097, 2.54, 18.605], [6.816, 7.683, 19.207], [2.826, 0.711, 22.733], [8.288, 9.985, 15.577], [0.02, 7.7, 22.787], [0.176, 4.172, 17.225], [5.262, 7.706, 22.79], [1.447, 9.343, 17.235], [6.944, 9.5, 17.051], [8.081, 0.706, 22.75], [4.562, 7.395, 15.788], [4.117, 2.455, 22.362], [4.161, 2.043, 16.888], [2.865, 5.952, 20.77], [4.135, 4.531, 18.549], [1.454, 4.204, 21.255], [2.871, 9.467, 20.772], [6.315, 6.467, 16.79], [5.598, 9.459, 20.98], [0.65, 0.782, 17.154], [1.652, 7.788, 19.178], [2.823, 4.207, 22.728], [9.374, 2.452, 22.372], [0.338, 5.953, 20.972], [9.842, 2.332, 17.852], [8.077, 7.707, 22.745], [6.708, 4.207, 21.271], [0.019, 4.203, 22.789], [3.897, 8.513, 14.304], [2.87, 2.454, 20.771], [7.699, 2.75, 14.332], [2.823, 7.708, 22.722], [2.089, 0.868, 15.244], [8.038, 9.215, 18.673], [4.366, 9.322, 16.985], [9.372, 5.952, 22.371], [4.182, 7.359, 18.872], [8.076, 4.205, 22.745], [8.126, 9.464, 20.789], [8.198, 6.293, 16.096], [0.024, 0.703, 22.792], [9.346, 10.3, 17.366], [6.712, 0.707, 21.274], [1.729, 2.704, 16.928], [5.597, 2.456, 20.981], [6.707, 7.707, 21.272], [1.603, 4.114, 19.061], [7.976, 7.05, 11.959], [3.14, 2.428, 15.445], [9.129, 7.683, 17.785], [0.425, 7.861, 17.735], [4.972, 2.69, 14.275], [4.954, 5.987, 14.427], [8.389, 3.988, 13.858], [10.183, 0.22, 14.932], [1.034, 4.463, 13.848], [7.516, 5.898, 12.823], [0.016, 4.599, 15.306], [6.419, 1.223, 12.588], [4.458, 4.436, 13.749], [4.225, 0.63, 18.903], [8.405, 8.109, 15.192], [5.325, 1.22, 11.24], [3.66, 3.318, 10.677], [1.47, 0.046, 12.72], [7.992, 5.465, 14.296]]}, "structure_after_r2SCAN": {"cell_angstrom": [10.5, 10.5, 28.0], "elements": "O O O Si O Si O Si O O O Si Si O Si O Si O O Si O O O Si Si O O O Si Si O Si O Si O Si O Si O Si O O Si O Si O O O O Si O O O O O O O O O O Si O Si O Si O O O O O Si O Hf Hf O Hf O O O O O O Hf O Hf Hf O Hf O Hf O O O O O Hf Hf Hf O O Hf O Hf O O O O Hf Hf O O O Hf O O O Hf O O Hf O O O Hf O O O O O O Hf O Hf O O O Hf O O Hf O O Hf O O Ga O Ga O O Be O Ga Be O O Ga O O Ga Ga O O", "tags": "1110100110100011111010010000001110010101011001001011010100111100100011102221121221221211112211121112121211212121221211222122212121112122121212211111111111111111111", "positions_angstrom": [[2.551, 5.868, 9.948], [3.555, 1.765, 11.592], [4.821, 0.296, 9.834], [3.048, 6.274, 8.438], [5.678, 5.674, 9.778], [3.704, 4.766, 5.973], [3.866, 1.414, 7.483], [2.76, 0.297, 11.468], [1.569, 5.686, 12.488], [5.513, 8.206, 5.358], [6.603, 4.727, 12.182], [8.765, 9.824, 6.291], [5.03, 0.634, 8.3], [2.208, 0.648, 5.534], [10.303, 2.567, 12.184], [5.983, 8.525, 12.511], [5.648, 7.126, 9.003], [8.053, 9.615, 11.307], [8.412, 1.432, 9.839], [8.962, 6.721, 6.482], [3.932, 9.876, 12.027], [8.94, 5.704, 7.762], [10.147, 10.12, 5.446], [2.832, 5.981, 11.549], [7.987, 1.631, 8.277], [7.657, 6.452, 5.511], [0.04, 3.918, 8.919], [5.44, 9.821, 7.408], [5.764, 9.775, 5.801], [8.961, 4.293, 8.558], [0.881, 2.472, 13.475], [7.143, 8.274, 11.402], [0.716, 1.537, 8.557], [3.611, 1.467, 5.883], [2.461, 5.691, 5.37], [4.383, 8.488, 12.708], [8.666, 0.412, 7.48], [1.271, 0.926, 13.948], [1.766, 6.825, 7.617], [0.924, 10.505, 8.995], [6.324, 6.992, 7.555], [7.964, 4.359, 9.849], [6.753, 1.856, 13.934], [6.371, 1.542, 8.35], [6.106, 6.777, 5.95], [9.558, 1.12, 12.078], [8.414, 3.063, 7.628], [5.112, 5.533, 5.547], [2.197, 10.41, 10.007], [1.471, 6.856, 6.008], [6.428, 8.17, 9.928], [10.181, 10.011, 9.906], [4.819, 0.511, 5.206], [6.878, 0.513, 14.889], [8.879, 8.308, 6.887], [5.553, 3.146, 10.404], [3.632, 4.993, 7.593], [3.628, 3.132, 5.56], [3.856, 4.695, 11.843], [0.872, 2.602, 10.975], [9.037, 0.26, 10.787], [3.644, 7.321, 11.854], [1.202, 9.896, 5.953], [1.726, 8.403, 5.473], [6.516, 4.512, 10.564], [1.096, 9.805, 7.557], [4.09, 7.516, 8.636], [7.354, 10.024, 5.474], [7.226, 2.216, 16.893], [2.625, 3.217, 9.213], [1.089, 2.848, 9.395], [10.402, 6.494, 5.74], [4.533, 9.494, 22.168], [9.79, 9.489, 22.18], [5.68, 0.741, 22.602], [3.546, 9.399, 18.396], [9.099, 4.699, 17.231], [0.753, 2.489, 20.784], [3.635, 6.396, 16.46], [6.005, 5.993, 20.783], [5.676, 4.244, 22.597], [1.216, 6.101, 17.293], [4.529, 5.99, 22.167], [8.536, 2.489, 20.597], [6.018, 0.624, 17.22], [1.871, 0.741, 21.066], [7.142, 4.306, 18.994], [6.123, 6.023, 18.509], [9.548, 3.916, 12.463], [3.031, 5.983, 18.357], [0.756, 9.491, 20.785], [8.531, 5.993, 20.596], [2.09, 0.847, 18.736], [3.192, 4.05, 14.359], [7.461, 0.685, 18.905], [1.865, 7.74, 21.062], [8.317, 2.791, 18.308], [3.503, 2.595, 18.418], [7.224, 7.712, 19.016], [3.239, 0.746, 22.541], [8.67, 10.025, 15.425], [0.433, 7.735, 22.595], [0.57, 4.195, 17.109], [5.675, 7.741, 22.599], [1.843, 9.397, 17.024], [7.345, 9.524, 16.874], [8.494, 0.741, 22.559], [4.966, 7.43, 15.629], [4.53, 2.49, 22.17], [4.564, 2.07, 16.717], [3.278, 5.987, 20.578], [4.516, 4.531, 18.403], [1.867, 4.239, 21.063], [3.284, 9.502, 20.58], [6.755, 6.5, 16.621], [6.011, 9.494, 20.788], [1.023, 0.829, 16.984], [2.048, 7.831, 18.974], [3.236, 4.242, 22.536], [9.787, 2.487, 22.18], [0.75, 5.988, 20.78], [10.232, 2.357, 17.714], [8.49, 7.742, 22.553], [7.121, 4.242, 21.079], [0.432, 4.238, 22.598], [3.999, 8.466, 14.248], [3.283, 2.489, 20.579], [8.038, 2.741, 14.205], [3.236, 7.743, 22.531], [2.511, 1.003, 14.972], [8.447, 9.239, 18.497], [4.764, 9.361, 16.823], [9.785, 5.987, 22.179], [4.58, 7.386, 18.664], [8.489, 4.24, 22.553], [8.539, 9.499, 20.597], [8.634, 6.317, 15.953], [0.437, 0.738, 22.6], [9.744, 10.32, 17.228], [7.125, 0.742, 21.082], [2.109, 2.737, 16.762], [6.01, 2.491, 20.789], [7.12, 7.742, 21.08], [1.977, 4.163, 18.876], [7.92, 6.979, 11.867], [3.625, 2.496, 15.234], [9.547, 7.706, 17.604], [0.843, 7.901, 17.51], [5.328, 2.737, 14.124], [5.437, 6.11, 14.191], [8.67, 4.018, 13.726], [10.56, 0.392, 14.888], [1.479, 4.509, 13.858], [7.507, 5.912, 12.854], [0.299, 4.638, 15.18], [6.672, 1.294, 12.406], [4.941, 4.533, 13.5], [4.64, 0.674, 18.74], [8.835, 8.16, 15.025], [5.452, 1.321, 11.167], [3.692, 3.359, 10.595], [1.569, 0.155, 12.569], [8.23, 5.462, 14.196]]}, "run_times": ["melt and quench of 2 cells with the learned potential PET-MAD, 64 runs (163 atoms): 2,956 to 6,486 s each on 4 vCPUs (AMD EPYC).", "r²SCAN relaxation, 128 runs (163 atoms): 114 to 1,093 s each on 16 vCPUs (AMD EPYC, Intel Xeon).", "HSE06 single point, 4 runs (163 atoms): 380 to 1,127 s each on 16 vCPUs (AMD EPYC, Intel Xeon)."]}